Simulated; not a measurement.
{"material": "amorphous Hf₅₈Al₄₂ oxynitride with 50% N", "family": "amorphous high-κ oxides", "design": {"base": "Hf", "second": "Al", "second_percent": 42, "third": null, "third_percent": 0, "fourth": null, "fourth_percent": 0, "nitrogen": 50}, "nominal_atomic_percent": {"Al": 17.27, "Hf": 23.85, "N": 29.44, "O": 29.44}, "method": "One cell of this glass, which learned potentials quenched from the melt and DFT then relaxed. One cell's values scatter about the glass's. Springs kept the hot anions from pairing. So fast a quench leaves more disorder than a real glass has, and the composition may really crystallise or unmix. VASP then calculated the cells in r²SCAN+rVV10 at one k-point, without spin. A cell counts as relaxed if no force is over 0.15 eV/Å. A learned potential proposes how the ions follow a strain or a field, and directions in which it slides are pinned. That can leave one cell's modulus a fifth too high. The moduli are Voigt's averages, an upper bound. Neighbours are counted within 1.32 times the cation's usual distance to its three nearest anions, and their means are over the cations. The mean bond length averages each kind of bond's median. The formation energy is from the elements' crystals and molecules, whose runs had their own cutoff and k-meshes, with no correction. The electrons' responses are plain r²SCAN's. The spectrum is of independent electrons on a finer mesh, with the empty bands raised by HSE06's shift. Tauc's line is fitted where α is 30,000 to 200,000 per cm, and no gap is given where it ends well below the cells' lowest transitions. The index is at 633 nm, from ε∞ in a finite field, with that spectrum's dispersion.", "check_against_measurements": {"summary": "Against measurements on dense films and bulk glasses of oxides and oxynitrides, this method's mean error, and its root-mean-square error in a change, were: density 1% low and 5% (45 cases); Young's modulus 18% low and 21% (29 cases); index 1% high and 3% (34 cases); dielectric constant κ 3% low and 37% (76 cases); Tauc gap 13% low and 23% (31 cases, and 1 with no value). Over amorphous materials of all sorts, they were 1% high and 2% for 50 bond lengths, and 1% high and 13% for 53 coordination numbers. No formation energy or thermal conductivity was compared.", "properties": {"density": {"bar": "met", "least_change_taken_as_resolved": "12%"}, "Young's modulus": {"bar": "missed, with an error in a change of 21% (23% among films), against a bar of 11% and 64% for predicting no change", "least_change_taken_as_resolved": "26%"}, "refractive index": {"bar": "missed, with an error in a change of 4.1% among films, against a bar of 3.5% and 19% for predicting no change", "least_change_taken_as_resolved": "7%"}, "dielectric constant κ": {"bar": "missed, with an error in a change of 37% (45% among films), against a bar of 15% and 90% for predicting no change", "least_change_taken_as_resolved": "57%"}, "Tauc gap": {"bar": "missed, with an error in a change of 23%, against a bar of 9% and 39% for predicting no change", "least_change_taken_as_resolved": "26%"}, "mean bond length": {"bar": "missed, with an error in a change of 2.7% among films, against a bar of 2% and 22% for predicting no change", "least_change_taken_as_resolved": "4%"}, "mean coordination number": {"bar": "missed, with an error in a change of 13% (15% among films), against a bar of 10% and 69% for predicting no change", "least_change_taken_as_resolved": "17%"}}}, "atoms_in_the_cell": {"Al": 18, "Hf": 24, "N": 30, "O": 30}, "density_g_per_cm3": 7.657, "youngs_modulus_gpa": 170.139, "mean_coordination": 5.095, "mean_bond_length_angstrom": 2.033, "formation_energy_ev_per_atom": -2.496, "static_dielectric_constant": 20.196, "refractive_index": 2.285, "tauc_gap_ev": 3.52, "bulk_modulus_gpa": 147.717, "shear_modulus_gpa": 65.036, "electronic_dielectric_constant": 4.951, "hse06_gap_between_levels_at_gamma_ev": 3.581, "failures": [], "structure_from_the_learned_potential": {"cubic_cell_side_angstrom": 10.729, "positions_angstrom": {"Al": [[9.639, 0.621, 7.934], [5.374, 7.224, 6.36], [1.453, 0.679, 4.735], [5.662, 4.041, 2.597], [10.135, 4.769, 3.154], [0.3, 2.67, 9.752], [9.727, 4.108, 8.072], [4.811, 4.775, 7.537], [0.793, 7.276, 3.332], [2.908, 6.653, 5.51], [4.827, 1.802, 7.018], [7.85, 3.288, 1.437], [7.391, 2.071, 7.076], [0.247, 3.283, 5.364], [2.006, 3.039, 7.323], [2.936, 3.355, 10.27], [5.992, 2.666, 9.869], [0.11, 5.735, 0.378]], "Hf": [[10.528, 6.233, 6.35], [2.659, 8.509, 0.685], [0.069, 9.808, 2.074], [0.201, 2.22, 1.985], [8.366, 7.393, 4.141], [7.319, 4.469, 5.494], [5.085, 5.571, 10.663], [10.659, 8.671, 9.539], [8.042, 7.792, 0.576], [3.445, 1.315, 1.691], [2.471, 6.943, 8.724], [6.895, 9.903, 6.056], [5.013, 6.658, 3.315], [5.133, 9.202, 9.762], [2.266, 0.154, 9.248], [8.471, 0.32, 0.328], [3.878, 9.636, 6.823], [6.13, 9.559, 2.357], [7.496, 6.989, 8.155], [5.657, 1.507, 4.117], [2.774, 4.274, 2.749], [3.255, 9.42, 3.714], [0.536, 9.066, 6.341], [8.919, 0.862, 4.365]], "N": [[9.27, 5.58, 4.597], [0.403, 10.252, 8.106], [0.582, 4.315, 6.859], [6.689, 9.763, 0.402], [1.712, 0.704, 2.876], [0.727, 7.483, 7.785], [9.528, 3.71, 1.862], [3.713, 10.416, 0.085], [5.84, 8.671, 7.689], [4.547, 0.122, 2.975], [1.801, 8.556, 2.537], [2.009, 3.065, 1.14], [5.192, 0.274, 5.892], [9.511, 0.67, 2.407], [3.02, 8.963, 8.621], [6.315, 5.243, 3.892], [7.141, 10.538, 4.011], [4.267, 5.4, 1.819], [6.168, 2.738, 5.793], [9.513, 9.225, 0.626], [1.959, 2.36, 9.061], [1.24, 7.168, 10.506], [4.219, 2.848, 3.071], [4.24, 7.991, 5.02], [7.053, 7.704, 2.507], [1.215, 7.176, 5.105], [8.34, 0.56, 6.565], [3.72, 6.278, 7.134], [2.316, 9.989, 5.51], [6.33, 5.696, 6.853]], "O": [[9.454, 8.129, 5.92], [9.092, 5.81, 7.793], [6.513, 4.404, 1.007], [4.448, 2.495, 0.023], [10.577, 10.614, 4.95], [4.402, 8.363, 2.185], [0.852, 3.723, 3.741], [6.644, 6.827, 9.97], [9.396, 2.727, 4.845], [6.919, 7.894, 5.464], [3.355, 5.549, 4.245], [3.626, 0.693, 7.824], [9.245, 6.311, 0.678], [3.791, 3.329, 7.122], [8.769, 8.109, 9.151], [1.191, 9.886, 0.133], [1.482, 2.058, 5.844], [10.437, 1.509, 0.159], [3.245, 5.043, 9.766], [6.929, 2.623, 2.865], [9.991, 8.224, 3.199], [10.605, 4.412, 9.788], [0.663, 5.812, 2.279], [4.217, 7.485, 10.37], [6.115, 1.764, 8.33], [5.627, 4.28, 9.116], [10.053, 2.308, 8.323], [7.436, 2.173, 0.098], [8.225, 3.573, 7.263], [8.609, 0.104, 9.2]]}}, "structure_relaxed_by_dft": {"cubic_cell_side_angstrom": 10.713, "positions_angstrom": {"Al": [[9.632, 0.62, 7.911], [5.354, 7.207, 6.344], [1.426, 0.679, 4.732], [5.674, 4.055, 2.626], [10.132, 4.748, 3.142], [0.308, 2.659, 9.736], [9.715, 4.1, 8.071], [4.817, 4.761, 7.522], [0.775, 7.255, 3.34], [2.892, 6.657, 5.504], [4.832, 1.781, 7.022], [7.843, 3.286, 1.445], [7.387, 2.052, 7.099], [0.245, 3.287, 5.363], [2.009, 3.032, 7.309], [2.947, 3.351, 10.246], [5.989, 2.655, 9.858], [0.123, 5.711, 0.387]], "Hf": [[10.503, 6.22, 6.348], [2.658, 8.459, 0.696], [0.055, 9.776, 2.088], [0.223, 2.21, 1.973], [8.317, 7.349, 4.113], [7.327, 4.445, 5.497], [5.102, 5.569, 10.639], [10.654, 8.655, 9.53], [8.033, 7.762, 0.552], [3.458, 1.329, 1.684], [2.471, 6.918, 8.702], [6.891, 9.876, 6.022], [5.012, 6.677, 3.309], [5.12, 9.228, 9.729], [2.251, 0.152, 9.235], [8.459, 0.32, 0.318], [3.863, 9.62, 6.796], [6.105, 9.552, 2.328], [7.493, 7.008, 8.108], [5.621, 1.517, 4.118], [2.778, 4.29, 2.74], [3.216, 9.425, 3.707], [0.492, 9.062, 6.306], [8.867, 0.913, 4.328]], "N": [[9.287, 5.574, 4.583], [0.407, 10.23, 8.096], [0.587, 4.32, 6.856], [6.683, 9.737, 0.383], [1.708, 0.698, 2.878], [0.727, 7.489, 7.773], [9.532, 3.693, 1.845], [3.717, 10.415, 0.099], [5.831, 8.659, 7.655], [4.529, 0.128, 2.971], [1.785, 8.528, 2.537], [2.015, 3.064, 1.129], [5.183, 0.28, 5.88], [9.487, 0.686, 2.386], [3.023, 8.947, 8.602], [6.341, 5.267, 3.901], [7.119, 10.522, 3.981], [4.264, 5.426, 1.819], [6.181, 2.726, 5.801], [9.497, 9.219, 0.624], [1.97, 2.348, 9.043], [1.256, 7.13, 10.497], [4.234, 2.858, 3.066], [4.206, 7.996, 5.021], [6.996, 7.682, 2.466], [1.195, 7.197, 5.117], [8.334, 0.553, 6.536], [3.722, 6.261, 7.114], [2.279, 9.971, 5.513], [6.331, 5.69, 6.852]], "O": [[9.361, 8.111, 5.927], [9.085, 5.8, 7.789], [6.506, 4.406, 1.03], [4.453, 2.499, 0.037], [10.527, 10.616, 4.902], [4.374, 8.364, 2.19], [0.848, 3.688, 3.729], [6.657, 6.793, 9.922], [9.354, 2.767, 4.883], [6.853, 7.874, 5.393], [3.323, 5.56, 4.228], [3.661, 0.664, 7.854], [9.246, 6.293, 0.711], [3.796, 3.305, 7.109], [8.763, 8.085, 9.157], [1.206, 9.834, 0.132], [1.474, 2.06, 5.838], [10.447, 1.482, 0.146], [3.259, 5.038, 9.747], [6.949, 2.628, 2.902], [9.947, 8.19, 3.195], [10.582, 4.396, 9.775], [0.69, 5.787, 2.289], [4.242, 7.487, 10.346], [6.111, 1.731, 8.339], [5.631, 4.257, 9.107], [10.061, 2.303, 8.3], [7.42, 2.173, 0.112], [8.196, 3.567, 7.301], [8.582, 0.12, 9.167]]}}, "run_times": ["melt and quench on the learned potential PET-MAD-S 1.6 (with VASP's single points, to correct its pressure), 6 runs (97 to 102 atoms): 5,044 to 7,190 s each on 4 vCPUs (AMD EPYC, Intel Xeon).", "r²SCAN+rVV10 relaxation in VASP, 6 runs (97 to 102 atoms): 331 to 603 s each on 16 vCPUs (AMD EPYC, Intel Xeon).", "r²SCAN response to a field in VASP, 4 runs (97 to 102 atoms): 1,028 to 1,431 s each on 16 vCPUs (AMD EPYC, Intel Xeon).", "r²SCAN+rVV10 force constants in VASP, 4 runs (97 to 102 atoms): 503 to 1,102 s each on 16 vCPUs (AMD EPYC).", "r²SCAN+rVV10 elastic constants in VASP, 6 runs (97 to 102 atoms): 693 to 1,038 s each on 16 vCPUs (AMD EPYC, Intel Xeon).", "HSE06 levels in VASP, 4 runs (97 to 102 atoms): 146 to 270 s each on 16 vCPUs (AMD EPYC, Intel Xeon).", "r²SCAN optical spectrum in VASP, 4 runs (97 to 102 atoms): 436 to 789 s each on 16 vCPUs (AMD EPYC, Intel Xeon)."]}